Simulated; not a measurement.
{"step": "MoOF4* + BH2* → MoOF3* + BH2F*", "face": "Mo(110)", "about": "Part of a network of reactions for the thermal atomic layer deposition of Mo on itself. The slab was cut from the crystal at rev-vdW-DF2's lattice (a = 3.149 Å), and is 6.7 Å thick, with its lowest 50% of atoms held. In rev-vdW-DF2's tests of this slab with Cl, CO and an adatom, a finer k-mesh than the energies' moved an energy of adsorption by up to 0.03 eV (1.5%), a wider cell (where the site was the same) by 0.02 eV (0.8%), and more held layers by 0.02 eV (0.9%), where the percentages are of those energies' mean size. ", "method": "Plane-wave PAW DFT in our DFT code. rev-vdW-DF2 made the structures and vibrations, from starts that learned potentials proposed, and r²SCAN+rVV10, optB88-vdW and RPBE are single points on those structures. optB88-vdW is close kin to rev-vdW-DF2, so their agreement shows little, and RPBE has no dispersion, so it binds large fragments too weakly. A star marks what is adsorbed. Each fragment is alone in its cell on a clean face, where a film that grows is crowded and rough. Energies are electronic, with no zero-point energy unless they say so. The slab is Mo64, with its lowest 32 atoms held, in a cell of 1.12 nm² by 25 Å, with a dipole correction. Its k-mesh is 2×2 shifted for structures and 3×3 for energies, which are extrapolated from a Gaussian smearing of 0.2 eV. Each energy had a search for lower electronic states. rev-vdW-DF2's also tested for a magnet, and the other methods have spin only where it found one. Wavenumbers are with the slab held still, so by the reduced mass the stretch of a bond to one of its atoms is too low, by up to about half where that atom is much the lighter. Reactants and products are each at their lowest found, and apart, from runs that aren't among those timed here. For a metal complex that any cycle doses, a whole silane, H2, O2, O3 and N2O, that is only among the forms in which it lands from the gas. Atoms count as bonded within 1.22 times the sum of their covalent radii plus 0.1 Å, and hollows of different stacking aren't told apart.", "search": "The learned potential PET-MAD began 18 scans and 40 guesses with the bonds half made, and refined the lowest, which it also tried at 24 other places. Another learned potential climbed from 32 copies of the lowest tops. DFT tried 2 of the lowest paths, and a lower one may exist. Moves between sites and conformers are taken to be faster than the step. One calculator jumped between all these structures, which is the likely cause of any warning on its trajectory's energy.", "known_errors": ["Against 15 barriers of small molecules on Ru, Rh, Ir and NiAl, derived from measurements (three are those of functionals that match molecular beams, one of them RPBE), the mean absolute error was 0.41 eV (46% of the mean size) in rev-vdW-DF2, 0.50 (55%) in r²SCAN+rVV10, 0.35 (39%) in optB88-vdW and 0.16 (18%) in RPBE. On average rev-vdW-DF2 put the 7 from the gas 0.56 eV (77%) too low, the 5 splittings on the surface 0.29 eV (31%) too low and the 3 recombinations 0.28 eV (22%) too high. In rev-vdW-DF2, 29 differences between them of over 0.2 eV (0.87 on average) were 58% off, and 86% had the right sign. So rev-vdW-DF2 missed our pass mark (0.2 eV and 25%, with differences under 50% off and 85% right in sign). RPBE met it. Trends between faces are barely tested. No measured case had a halogen, a precursor or a large ligand, or was on Mo or a silicide.", "In all 26 whole reactions that were checked against tabulated enthalpies (of metal halides, carbonyls and RuO₄), all four methods put the way from the gaseous precursor to the film too far uphill, by a mean 1.6 to 1.9 eV a molecule (47% to 57% of the mean size). Their spread doesn't show this error, and how it's shared among the steps is unknown.", "A random 162 steps were searched again on PET-MAD alone, about three times as hard and from another seed. In rev-vdW-DF2 its top was over 0.1 eV lower (about 14% of a typical barrier) in 24, and that much higher in 11. Only 10 of the lower ones were converged saddles that lead to the products, and those were at most 0.5 eV lower.", "As a test of the program alone, VASP made r²SCAN+rVV10 single points on the same structures for 1099 steps of smaller fragments without spin. Its barriers differed from our DFT code's by a mean 0.004 eV (0.6% of their mean size), and by at most 0.03."], "outcome": "The top is a saddle that was converged on DFT's forces, with a negative curvature along its mode. DFT relaxations from its two sides gave the structures before and after it. Those could stop at 0.05 eV/Å, so either may be a shelf and no true minimum.", "top_above_the_reactants_eV": {"rev-vdW-DF2": 0.91, "r²SCAN+rVV10": 1.06, "optB88-vdW": 0.91, "RPBE": 0.8, "range": "0.26 eV, 28% of their mean size (0.15 eV without RPBE)"}, "reaction_energy_eV": {"rev-vdW-DF2": -0.32, "r²SCAN+rVV10": -0.16, "optB88-vdW": -0.31, "RPBE": -0.6, "range": "0.44 eV, 127% of their mean size (0.16 eV without RPBE)", "signs": "agree"}, "rates": {"about": "By transition-state theory, at kT/h over the highest in free energy of the top and the two sides, with no tunnelling, diffusion or count of equivalent paths. Where two fragments meet, a constant is per site, and is to be multiplied by both coverages. The adsorbate's atoms vibrate harmonically on a rigid slab, with imaginary modes and those under 50 cm⁻¹ raised to that, which understates the entropy of what is loosely bound.", "°C": [200, 300, 400], "forward": {"rev-vdW-DF2_zero_point_change_to_the_top_eV": 0.01, "rev-vdW-DF2_prefactor_over_the_top_at_300_°C_per_s": "8.7e+12", "log10_rate_constant_per_s": {"rev-vdW-DF2": [3.2, 4.9, 6.1], "r²SCAN+rVV10": [1.5, 3.5, 4.9], "optB88-vdW": [3.2, 4.9, 6.1], "RPBE": [4.4, 5.9, 6.9], "range": [2.9, 2.4, 2.0], "range_without_RPBE": [1.7, 1.4, 1.2]}}, "backward": {"rev-vdW-DF2_zero_point_change_to_the_top_eV": -0.05, "rev-vdW-DF2_prefactor_over_the_top_at_300_°C_per_s": "4.6e+12", "log10_rate_constant_per_s": {"rev-vdW-DF2": [0.1, 2.3, 3.9], "r²SCAN+rVV10": [0.1, 2.4, 4.0], "optB88-vdW": [0.2, 2.4, 4.0], "RPBE": [-1.8, 0.8, 2.6], "range": [2.0, 1.6, 1.4], "range_without_RPBE": [0.1, 0.1, 0.1]}}}, "in_rev-vdW-DF2": {"apart": {"MoOF4*": "Mo to 4 Mo; F to 1 Mo (×3); O to 3 Mo", "BH2*": "B to 4 Mo; H to 1 Mo (×2)", "MoOF3*": "Mo to 4 Mo; F to 1 Mo (×2); O to 1 Mo", "BH2F*": "B to 3 Mo; H to 1 Mo (×2); F to 1 Mo"}, "along_the_path": {"before": {"eV_against_the_top_on_the_structures_mesh": -0.77, "parting_Mo1–F5_Å": 2.21, "forming_F5–B7_Å": 4.0, "bonded": "Mo to 4 Mo; F to 1 Mo (×3); O to 1 Mo; B to 4 Mo; H to 1 Mo (×2)"}, "top": {"eV_against_the_top_on_the_structures_mesh": 0.0, "parting_Mo1–F5_Å": 2.31, "forming_F5–B7_Å": 2.03, "bonded": "Mo to 4 Mo; F to 1 Mo (×3); O to 1 Mo; B to 3 Mo; H to 1 Mo (×2)"}, "after": {"eV_against_the_top_on_the_structures_mesh": -0.82, "parting_Mo1–F5_Å": 3.43, "forming_F5–B7_Å": 1.36, "bonded": "Mo to 4 Mo; F to 1 Mo; F to 2 Mo; O to 1 Mo; B to 3 Mo; H to 1 Mo (×2)"}}, "at_the_top": {"bonds_to_the_slab_Å": {"Mo1–Mo(s)": [2.69, 2.7, 2.89, 3.12], "F3–Mo(s)": [2.16], "F4–Mo(s)": [2.15], "F5–Mo(s)": [2.13], "O6–Mo(s)": [2.02], "B7–Mo(s)": [2.18, 2.2, 2.56], "H8–Mo(s)": [2.17], "H9–Mo(s)": [2.05]}, "own_bonds_Å": {"Mo1–F2": 1.91, "Mo1–F3": 2.01, "Mo1–F4": 2.02, "Mo1–F5": 2.31, "Mo1–O6": 1.8, "B7–H8": 1.23, "B7–H9": 1.25}, "bader_charge_e": -1.97, "bader_charges_e": {"Mo1": 1.89, "F2": -0.6, "F3": -0.67, "F4": -0.67, "F5": -0.7, "O6": -0.91, "B7": 0.71, "H8": -0.51, "H9": -0.51}, "work_function_eV": {"clean": 4.84, "with_it": 5.67}, "d_band_centre_of_the_bonded_atoms_when_clean_eV": -0.21, "largest_move_of_a_slab_atom_Å": 0.16, "wavenumbers_cm-1": "279i 62 90 106 134 144 162 178 184 227 237 302 321 367 385 422 452 465 489 571 597 687 694 733 1033 2148 2330", "structure_Å": "Mo1 0.00 0.00 2.19; F2 0.34 -0.24 4.05; F3 -1.11 -1.68 2.20; F4 1.35 1.50 2.21; F5 1.78 -1.47 2.23; O6 -1.45 1.07 2.16; B7 1.55 -3.39 1.60; H8 0.48 -3.65 2.15; H9 2.67 -3.72 2.06; Mo(s) -0.84 -1.44 0.08; Mo(s) -1.66 1.21 0.15; Mo(s) 1.90 -1.33 0.11; Mo(s) 1.13 1.25 0.09; Mo(s) 0.14 -3.99 0.03; Mo(s) 2.97 -3.98 0.05"}}, "run_times": ["a search for a fragment's poses with the learned potential PET-MAD (70 atoms): 1,180 s on 16 vCPUs (AMD EPYC).", "a search for a step's saddles with the learned potential PET-MAD (73 atoms): 1,040 s on 16 vCPUs (AMD EPYC).", "rev-vdW-DF2 search for a saddle and its ends in our DFT code, with the learned potential PET-MAD choosing the steps (73 atoms): 1,240 s on 16 vCPUs (AMD EPYC).", "rev-vdW-DF2 relaxation of a slab in our DFT code (64 atoms): 29 s on 16 vCPUs (AMD EPYC).", "rev-vdW-DF2 single point on a slab in our DFT code, with a search for lower electronic states, 3 runs (64 to 73 atoms): 20 to 320 s each on 16 vCPUs (AMD EPYC).", "r²SCAN+rVV10 single point on a slab in our DFT code, with a search for lower electronic states, 2 runs (64 to 73 atoms): 166 to 580 s each on 16 vCPUs (AMD EPYC, Intel Xeon).", "optB88-vdW single point on a slab in our DFT code, with a search for lower electronic states, 2 runs (64 to 73 atoms): 41 to 235 s each on 16 vCPUs (AMD EPYC, Intel Xeon).", "RPBE single point on a slab in our DFT code, with a search for lower electronic states, 2 runs (64 to 73 atoms): 44 to 45 s each on 16 vCPUs (AMD EPYC).", "searches for saddles and their ends with a learned potential, and not DFT (73 atoms): 14 s on one shared H100.", "rev-vdW-DF2 force constants of an adsorbate by finite differences in our DFT code, 2 runs (73 atoms): 330 to 399 s each on 16 vCPUs (AMD EPYC)."]}